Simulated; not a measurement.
{"formula": "Sr3O(CO4)", "space_group": "I4/mcm", "property": "point defect", "of": {"defect": "O vacancy", "site": ["O", "16l", 0.1182, 0.6182, 0.3328]}, "method": {"name": "HSE06 supercell at one k-point, with the atoms held where r²SCAN left them after a search in PBEsol, and corrected for its size", "program": "VASP 6.6.1, with our DFT code for the band gap and the permittivities, and pydefect 0.10.1 for the correction", "known_error": "Seven anion vacancies' levels were 0.5 eV from measured ones on average."}, "notes": ["The remaining notes are on the crystal's structure and ground state.", "The gap in r²SCAN is typically 20 to 30% too narrow, by our tests."], "caution": "Some of these results are doubtful; see the notes after them.", "structure": {"cell": {"a": 6.816, "c": 10.023}, "sites": [["Sr", "4a", 0, 0, 0.25], ["Sr", "8h", 0.1814, 0.6814, 0], ["C", "4b", 0, 0.5, 0.25], ["O", "4c", 0, 0, 0], ["O", "16l", 0.1182, 0.6182, 0.3328]], "relaxed_in": "r²SCAN", "starting_structure": "a guess, made by putting other elements into a known structure and scaling its cell"}, "values": {"host_band_gap_eV": 6.58, "stable_charges": [2, 0, -1], "transition_levels": [{"charges": "+2/0", "above_valence_band_eV": 3.43, "below_conduction_band_eV": 3.15}, {"charges": "0/-1", "above_valence_band_eV": 5.81, "below_conduction_band_eV": 0.77}]}, "ground_state": {"method": "r²SCAN", "program": "our DFT code", "energy_above_hull_meV_per_atom": 71, "magnetic_order": "none"}, "notes_on_the_results": {"notes": ["Charges from +2 to −2 were calculated, in a supercell of 72 atoms whose images lie 9.6 Å apart. There, at one mean-value k-point, away from Γ, VASP relaxed ten defect structures with PBEsol, and then, with r²SCAN, the best at each charge that the defect held. A relaxation stops, often at its first step in the second functional, once it is predicted to gain under 4 meV more in the first or 8 meV in the second, and that gain is counted. One that runs out of steps may have up to 50 meV left. The size correction (after Kumagai and Oba) uses a static permittivity of 13.6 to 17.1 by axis. Of two sites it is on the one that is lowest at a charge of +2, by 1.33 eV in PBEsol. Its other charges were started only there, and on another site its levels may differ.", "VASP then ran HSE06 on five of the defect's structures and on the perfect cell, with the atoms held. Those are the states that were stable in r²SCAN or might become so, and the hybrid hasn't tested any other charge. The valence-band top is the perfect cell's highest level, moved by r²SCAN's step from its k-point to the true top, and the gap of 6.6 eV is HSE06's by our DFT code.", "As the Fermi level rises through the gap, the defect's charge goes from +2 to 0, then −1. (+2/0) lies 3.43 eV above the valence-band top and 3.15 eV below the conduction-band bottom. It takes more than one electron at once (negative U), and there the charge +1 lies 0.14 eV higher. (0/−1) lies 5.81 eV above the valence-band top and 0.77 eV below the conduction-band bottom.", "Counting from the valence-band top, the study from r²SCAN's energies, in the same gap, has (+2/0) at 3.28 eV; (0/−1) at 5.77 eV.", "At a charge of +2, its nearest C (at first 1.41 Å away) moves about 0.35 Å outwards. At a charge of 0, its nearest C (at first 1.41 Å away) moves about 0.15 Å inwards. At a charge of −1, with one unpaired electron and 75% of the atoms' spin on four Sr and one C, its nearest C (at first 1.41 Å away) moves about 0.05 Å inwards.", "HSE06 often makes so wide a gap too narrow, by a few tenths of an eV or, in the widest, by over 2 eV, so levels may lie further from one edge or both than is given, and one just inside the true gap may be missed."]}, "run_times": {"this_property": ["Our DFT code, r²SCAN single point (18 atoms, 75 k-points): 6 s on 4 vCPUs (Intel Xeon).", "Our DFT code, HSE06 single point with band energies (18 atoms, 3×3×3 k-mesh, bands at 2 k-points): 27 s on 16 vCPUs (AMD EPYC).", "Our DFT code, r²SCAN single point with band energies (18 atoms, 75 k-points, bands at 4 k-points): 13 s on 4 vCPUs (Intel Xeon).", "Our DFT code, r²SCAN DFPT Γ-point phonons, permittivity and Born charges with their ground state (18 atoms, 75 k-points, further k-points of its own for the field's response): 41 s on 16 vCPUs (Intel Xeon).", "pydefect, finite-size charge corrections, 17 runs: 2 to 4 s each on 4 vCPUs (AMD EPYC), summing to 40 s.", "Its runs, timed or not, include those on the perfect crystal, and the semilocal search for the defect's structures."]}}